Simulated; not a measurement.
{"formula": "HfPt3", "space_group": "P6_3/mmc", "property": "Raman spectrum", "method": {"name": "harmonic modes at Γ, from force constants by perturbation theory in r²SCAN", "program": "The DFT code, with our own scripts for the modes and their symmetries", "known_error": "In our tests on 8 metals, half of 23 measured Raman lines were met within 2.1%, but three were 13 to 15% off."}, "notes": ["The lines' areas aren't calculated.", "The k-points can move a metal's low modes far: in our tests a denser mesh raised one by half in one metal, and made a large imaginary one real in another.", "The values leave out spin–orbit coupling."], "caution": "Some of these results are doubtful; see the notes after them.", "structure": {"cell": {"a": 5.667, "c": 9.258}, "sites": [["Hf", "2a", 0, 0, 0], ["Hf", "2c", "1/3", "2/3", 0.25], ["Pt", "6g", 0.5, 0, 0], ["Pt", "6h", 0.8304, 0.6608, 0.25]], "relaxed_in": "r²SCAN", "starting_structure": "a measured one from the Crystallography Open Database"}, "values": {"lines_allowed_by_symmetry": 5, "strongest_line_cm-1": null, "strongest_line_percent_of_area": null, "strongest_line_efficiency_1e-9_per_cm_per_sr": null, "total_efficiency_1e-9_per_cm_per_sr": null, "lines": [{"frequency_cm-1": 74, "symmetry": "E2g", "kinetic_energy_and_motion": "Pt 81%, Hf 19%"}, {"frequency_cm-1": 109, "symmetry": "E2g", "kinetic_energy_and_motion": "Hf 56%, Pt 44%"}, {"frequency_cm-1": 124, "symmetry": "E1g", "kinetic_energy_and_motion": "Pt 100%"}, {"frequency_cm-1": 154, "symmetry": "E2g", "kinetic_energy_and_motion": "Pt 76%, Hf 24%"}, {"frequency_cm-1": 175, "symmetry": "A1g", "kinetic_energy_and_motion": "Pt 100%"}], "optical_modes_by_where_symmetry_allows_them": {"Raman": "A1g + E1g + 3E2g", "infrared": "4A2u + 6E1u", "neither Raman nor infrared": "A1u + A2g + 2B1g + 2B1u + 4B2u + 5E2u"}}, "ground_state": {"method": "r²SCAN", "program": "dft", "energy_above_hull_meV_per_atom": 0, "magnetic_order": "none"}, "notes_on_the_results": {"notes": ["In r²SCAN the crystal has no gap, so any laser would be in resonance.", "A separate calculation of its harmonic spectrum, by frozen waves, found no imaginary mode at its own wavevectors."]}, "run_times": {"this_property": ["r²SCAN DFPT Γ-point phonons with their ground state (16 atoms, 486 k-points): 86 min on 16 vCPUs (AMD EPYC)."]}}